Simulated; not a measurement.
{"step": "SiH2I2* → SiH2I* + I*", "covered_by": "Br*, 8 in the cell, or 6.5 a nm²", "face": "tetragonal MoSi₂(112)", "about": "Part of a network of reactions for the thermal atomic layer deposition of MoSi2 on itself. The slab was cut from the crystal at rev-vdW-DF2's lattice (a = 3.215, c = 7.867 Å), and is 8.3 Å thick, with its lowest 57% of atoms held and Si outermost. In rev-vdW-DF2 it had the lowest surface energy of 19 endings of 9 low-index faces that aren't polar, each in its smallest cell, at chemical potentials midway between those of the film's equilibria with its two neighbouring solids. In rev-vdW-DF2's tests of this slab with Cl, CO and an adatom, a finer k-mesh than the energies' moved an energy of adsorption by up to 0.02 eV (1.8%), a wider cell (where the site was the same) by 0.03 eV (2.3%), and more held layers by 0.09 eV (7.4%), where the percentages are of those energies' mean size. Its outer atoms shift off their symmetric places, in patterns that lie within 0.02 eV a cell of one another. The film is taken to be this form of the crystal, though it may grow in another, or be amorphous.", "method": "Plane-wave PAW DFT in our DFT code. rev-vdW-DF2 made the structures and vibrations, from starts that learned potentials proposed, and r²SCAN+rVV10, optB88-vdW and RPBE are single points on those structures. optB88-vdW is close kin to rev-vdW-DF2, so their agreement shows little. RPBE has no dispersion, so it binds large fragments too weakly, to the slab and to each other. A star marks what is adsorbed. Energies are electronic, with no zero-point energy unless they say so. PET-MAD ran with D3 dispersion. The slab is Mo24Si60, with its lowest 48 atoms held, in a cell of 1.24 nm² by 27.5 Å, with a dipole correction. Its k-mesh is 2×2 shifted for structures and 3×3 for energies, which are extrapolated from a Gaussian smearing of 0.2 eV. Each energy had a search for lower electronic states. rev-vdW-DF2's also tested for a magnet, and the other methods have spin only where it found one. In a bond or a structure the slab's atoms are marked (s) and the layer's (l), and z is from the slab's highest atom under the layer alone. Atoms count as bonded within 1.22 times the sum of their covalent radii plus 0.1 Å, and hollows of different stacking aren't told apart. Wavenumbers are with the slab held still, so by the reduced mass the stretch of a bond to one of its atoms is too low, by up to about half where that atom is much the lighter. The layer is held still too, so the stretch of a heavy atom's bond to one of its light atoms can be several times too low. The layer's copies are spectators, and whatever the equation names is added to them. Every structure has that same count, which stay whole on the slab but are arranged anew, and its energy is taken against the layer alone, as its own search arranged it, which needn't be the lowest way. What is added can squeeze the spectators into the rest of a small cell, which can cost more than on a wide face at this coverage. Only a metal atom that is added, bare or in a complex, may bond to spectators, and not if one of its ligands is their like. Any other bond to one counts as another species, and so as another step. Whether such a layer would form, or last at a process's temperature, isn't tested here. Each reactant and product is at its lowest found, in a cell of its own with the whole layer. But SiH2I2* was sought by landing the free molecule, so a lower form may lie behind a barrier. A path may pass through such a form, and the values still count from the given one.", "the_layer_alone_in_rev-vdW-DF2": {"copies_by_their_bonds": {"Br to 1 Si": 6, "Br to 1 Mo and 1 Si": 2}, "it_rebuilds_the_face": "It moves atoms of the slab by up to about 0.9 Å."}, "search": "The learned potential PET-MAD began 18 scans and 40 guesses with the bonds half made, tried tops in 112 further arrangements of the spectators, and refined the lowest. DFT tried 2 of its lowest paths, and a lower one may exist. Moves between sites, of the spectators too, are taken to be faster than the step.", "known_errors": ["Against 15 barriers of small molecules on Ru, Rh, Ir and NiAl, derived from measurements (three are those of functionals that match molecular beams, one of them RPBE), the mean absolute error was 0.41 eV (46% of the mean size) in rev-vdW-DF2, 0.50 (55%) in r²SCAN+rVV10, 0.35 (39%) in optB88-vdW and 0.16 (18%) in RPBE. On average rev-vdW-DF2 put the 7 from the gas 0.56 eV (77%) too low, the 5 splittings on the surface 0.29 eV (31%) too low and the 3 recombinations 0.28 eV (22%) too high. In rev-vdW-DF2, 29 differences between them of over 0.2 eV (0.87 on average) were 58% off, and 86% had the right sign. So rev-vdW-DF2 missed our pass mark (0.2 eV and 25%, with differences under 50% off and 85% right in sign). RPBE met it. Trends between faces are barely tested. No measured case had a halogen, a precursor or a large ligand, or was on Mo or a silicide.", "That check is of clean faces. Among spectators only two values were checked, water's binding among O on Ru and CO's barrier to burning among O on Rh (with 0.44 of a layer, against the measured 0.5), and the mean absolute error was 0.18 eV (20% of the mean size) in rev-vdW-DF2, 0.33 (37%) in r²SCAN+rVV10, 0.18 (21%) in optB88-vdW and 0.27 (30%) in RPBE. These are too few for a pass.", "A lower arrangement may exist. A fragment that is no step's reactant has seldom had such a start.", "Of 161 random states and tops on covered faces, a search twice as long from another seed found one lower by over 0.1 eV for 29 (18%), by 1.12 eV at most, and only a higher one for 25. It found one for 1 of the 2 that had none.", "In 14 random cases with no spin in the narrower cells, VASP's r²SCAN+rVV10 gave the saddles' heights over their two ends within 0.008 eV of this program's on average (1.0% of their mean size), and 0.04 eV at worst."], "outcome": "The top is a saddle that was converged on DFT's forces, with a negative curvature along its mode. DFT relaxations from its two sides gave the structures before and after it. Those could stop at 0.05 eV/Å, so either may be a shelf and no true minimum.", "top_above_the_reactants_eV": {"covered": {"rev-vdW-DF2": 2.13, "r²SCAN+rVV10": 2.41, "optB88-vdW": 2.21, "RPBE": 3.26, "range": "1.13 eV, 45% of their mean size (0.28 eV without RPBE)"}, "clean": {"rev-vdW-DF2": 0.18, "r²SCAN+rVV10": 0.22, "optB88-vdW": 0.23, "RPBE": 0.19}}, "top_above_the_free_molecule_eV": {"covered": {"rev-vdW-DF2": 1.66, "r²SCAN+rVV10": 1.91, "optB88-vdW": 1.6, "RPBE": 3.54, "range": "1.94 eV, 89% of their mean size (0.31 eV without RPBE)", "signs": "agree"}, "clean": {"rev-vdW-DF2": -0.46, "r²SCAN+rVV10": -0.43, "optB88-vdW": -0.48, "RPBE": 0.36}}, "top_above_the_products_eV": {"covered": {"rev-vdW-DF2": 2.15, "r²SCAN+rVV10": 2.47, "optB88-vdW": 2.24, "RPBE": 2.1, "range": "0.37 eV, 17% of their mean size (0.32 eV without RPBE)"}, "clean": {"rev-vdW-DF2": 1.51, "r²SCAN+rVV10": 1.69, "optB88-vdW": 1.58, "RPBE": 1.55}}, "reaction_energy_eV": {"covered": {"rev-vdW-DF2": -0.02, "r²SCAN+rVV10": -0.06, "optB88-vdW": -0.03, "RPBE": 1.16, "range": "1.22 eV, 384% of their mean size (0.04 eV without RPBE)", "signs": "differ, but only by RPBE's"}, "clean": {"rev-vdW-DF2": -1.33, "r²SCAN+rVV10": -1.47, "optB88-vdW": -1.35, "RPBE": -1.36}}, "rise_of_the_top_from_the_clean_face_eV": {"rev-vdW-DF2": 2.12, "r²SCAN+rVV10": 2.34, "optB88-vdW": 2.07, "RPBE": 3.17, "range": "1.10 eV, 45% of their mean size (0.27 eV without RPBE)", "signs": "agree"}, "rates": {"about": "By transition-state theory, at kT/h over the highest in free energy of the top and the two sides, with no tunnelling, diffusion or count of equivalent paths. Where two fragments meet, a constant is per site, and is to be multiplied by both coverages. The adsorbate's atoms vibrate harmonically on a rigid slab, with imaginary modes and those under 50 cm⁻¹ raised to that, which understates the entropy of what is loosely bound. They leave out the layer's own vibrations and the entropy of its arrangements.", "°C": [200, 300, 400], "forward": {"rev-vdW-DF2_zero_point_change_to_the_top_eV": -0.04, "rev-vdW-DF2_prefactor_over_the_top_at_300_°C_per_s": "1.4e+12", "log10_rate_constant_per_s": {"rev-vdW-DF2": [-10.2, -6.3, -3.5], "r²SCAN+rVV10": [-13.2, -8.8, -5.6], "optB88-vdW": [-11.0, -7.0, -4.1], "RPBE": [-22.2, -16.2, -12.0], "range": [12.0, 9.9, 8.5], "range_without_RPBE": [3.0, 2.5, 2.1]}}, "backward": {"rev-vdW-DF2_zero_point_change_to_the_top_eV": -0.03, "rev-vdW-DF2_prefactor_over_the_top_at_300_°C_per_s": "5.8e+12", "log10_rate_constant_per_s": {"rev-vdW-DF2": [-9.9, -5.9, -3.1], "r²SCAN+rVV10": [-13.2, -8.7, -5.5], "optB88-vdW": [-10.8, -6.7, -3.8], "RPBE": [-9.3, -5.5, -2.7], "range": [3.9, 3.2, 2.8], "range_without_RPBE": [3.3, 2.8, 2.4]}}, "from_the_gas": {"about": "Of an ideal gas that is trapped at every collision, and then either leaves or takes this step, on 15 sites a nm². It assumes a free way to where the path begins, which may be a ready hole in the layer, so the real chance may be orders of magnitude lower.", "collisions_per_site_and_s_at_10_Pa": [4800.0, 4400.0, 4000.0], "log10_chance_per_collision_if_the_way_in_is_free": {"rev-vdW-DF2": [-22.8, -19.6, -17.2], "r²SCAN+rVV10": [-25.4, -21.7, -19.1], "optB88-vdW": [-22.1, -19.0, -16.7], "RPBE": [-42.7, -36.0, -31.3], "range": [20.6, 17.0, 14.6], "range_without_RPBE": [3.3, 2.7, 2.4]}}}, "in_rev-vdW-DF2": {"apart": {"SiH2I2*": "it lies clear of the slab", "I*": "I to 1 Mo and 1 Si", "SiH2I*": "Si to 1 Si"}, "along_the_path": {"before": {"eV_against_the_top_on_the_structures_mesh": -0.92, "parting_I1–Si2_Å": 2.47, "bonded": "it lies clear of the slab"}, "top": {"eV_against_the_top_on_the_structures_mesh": 0.0, "parting_I1–Si2_Å": 3.05, "bonded": "I to 1 Si; Si to 1 Si"}, "after": {"eV_against_the_top_on_the_structures_mesh": -0.12, "parting_I1–Si2_Å": 3.8, "bonded": "I to 1 Si; Si to 1 Si"}}, "at_the_top": {"bonds_to_the_slab_Å": {"I1–Si(s)": [2.7], "Si2–Si(s)": [2.47]}, "own_bonds_Å": {"I1–Si2": 3.05, "Si2–H3": 1.49, "Si2–H4": 1.52, "Si2–I5": 2.52}, "bader_charge_e": -0.24, "bader_charges_e": {"I1": -0.32, "Si2": 1.76, "H3": -0.61, "H4": -0.61, "I5": -0.45}, "work_function_eV": {"the_layer_alone": 5.46, "with_it": 5.53}, "wavenumbers_cm-1": "26i 28 36 56 75 90 112 164 329 369 699 747 790 1918 2172", "to_the_nearest_spectators_Å": ["H3–Br(l) 2.84", "H4–Br(l) 2.89", "I1–Br(l) 3.60"], "structure_Å": "I1 0.00 0.00 2.44; Si2 1.49 2.66 2.32; H3 0.49 3.60 2.91; H4 2.69 3.38 1.73; I5 2.70 1.83 4.37; Si(s) 0.21 0.07 -0.26; Si(s) 0.62 2.41 0.02; Br(l) -0.29 6.23 2.19; Br(l) 3.19 6.19 2.16; Br(l) -0.44 -3.57 2.24"}}, "notes": ["The two faces' tops are bound in unlike ways, so their difference includes a change of path.", "In RPBE the reactant lies above the free molecule at this structure, so barriers and rates from that state mean little there."], "notes_on_the_results": {"doubts": ["SiH2I2*, with the layer, moves an atom of the slab by about 0.91 Å, so it doesn't simply lie on the face as that was cut.", "I*, with the layer, moves an atom of the slab by about 1.63 Å, so it doesn't simply lie on the face as that was cut.", "SiH2I*, with the layer, moves an atom of the slab by about 1.22 Å, so it doesn't simply lie on the face as that was cut.", "The top, with the layer, moves an atom of the slab by about 0.84 Å, so it doesn't simply lie on the face as that was cut."]}, "run_times": ["a search for a fragment's layers with the learned potential PET-MAD (102 atoms): 2,178 s on 16 vCPUs (AMD EPYC).", "anneals by molecular dynamics, and relaxations with a learned potential, and not DFT (92 atoms): 84 s on one shared H100.", "relaxations with a learned potential, and not DFT (92 atoms): 2 s on one shared H100.", "rev-vdW-DF2 relaxation of a slab in our DFT code, 5 runs (92 atoms): 58 to 86 s each on 16 vCPUs (AMD EPYC).", "rev-vdW-DF2 single point on a slab in our DFT code, with a search for lower electronic states, 4 runs (92 to 97 atoms): 41 to 513 s each on 16 vCPUs (AMD EPYC, Intel Xeon).", "a search for a fragment's poses with the learned potential PET-MAD (89 atoms): 543 s on 16 vCPUs (AMD EPYC).", "a search for a step's saddles with the learned potential PET-MAD, 2 runs (89 to 97 atoms): 1,370 to 2,729 s each on 16 vCPUs (AMD EPYC, Intel Xeon).", "a search for a fragment's poses among spectators with the learned potential PET-MAD (97 atoms): 468 s on 16 vCPUs (Intel Xeon).", "rev-vdW-DF2 search for a saddle and its ends in our DFT code, with the learned potential PET-MAD choosing the steps (97 atoms): 526 s on 16 vCPUs (AMD EPYC).", "r²SCAN+rVV10 single point on a slab in our DFT code, with a search for lower electronic states, 2 runs (92 to 97 atoms): 133 to 201 s each on 16 vCPUs (AMD EPYC, Intel Xeon).", "optB88-vdW single point on a slab in our DFT code, with a search for lower electronic states, 2 runs (92 to 97 atoms): 49 to 65 s each on 16 vCPUs (AMD EPYC, Intel Xeon).", "RPBE single point on a slab in our DFT code, with a search for lower electronic states, 2 runs (92 to 97 atoms): 31 to 52 s each on 16 vCPUs (AMD EPYC, Intel Xeon).", "rev-vdW-DF2 force constants of an adsorbate by finite differences in our DFT code (97 atoms): 321 s on 16 vCPUs (AMD EPYC)."]}